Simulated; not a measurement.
{"formula": "Rb2LiGaSb2", "space_group": "Ibam", "property": "refractive index and optical absorption", "method": {"name": "r²SCAN+rVV10 by independent particles, moved to HSE06's gap, without excitons, local fields, phonons or spin–orbit coupling", "program": "dft", "known_error": "In our tests on 54 crystals with direct gaps over 1.2 eV, it missed the refractive index measured below the gap by 3% on average, while Abbe numbers were about a quarter too high, and absorption near the edge was often only half the measured."}, "notes": ["If p, d or f levels of Sb form a band edge, spin–orbit coupling mixes them, which can brighten a weak or forbidden transition, though not one that parity forbids.", "The onsets share the error of HSE06's gap. In our tests on 150 semiconductors to which it gave 1 to 4 eV, HSE06 missed the measured gap by 0.3 eV on average, and was up to about 1 eV too narrow in ionic ones.", "Coordinates of k are in the reciprocal axes of the conventional cell.", "The remaining notes are on the crystal's structure and ground state.", "Without spin–orbit coupling, a narrow gap in r²SCAN+rVV10 of a compound of Sb, Te, Hg or Tl can be too wide as well as too narrow.", "With spin–orbit coupling a gap in r²SCAN+rVV10 is usually too narrow, so it needn't be nearer the real one than the gap without."], "caution": "Some of these results are doubtful; see the notes after them.", "structure": {"cell": {"a": 6.837, "b": 16.216, "c": 6.882}, "sites": [["Rb", "8j", 0.2354, 0.1696, 0], ["Li", "4a", 0, 0, 0.25], ["Ga", "4b", 0.5, 0, 0.25], ["Sb", "8j", 0.2253, 0.409, 0]], "relaxed_in": "r²SCAN+rVV10", "starting_structure": "a calculated one from the Alexandria database"}, "values": {"refractive_index_at_long_wavelengths": 2.87, "electronic_permittivity": 8.24, "refractive_index_at_589_nm": 3.44, "refractive_index_at_589_nm_by_polarisation": {"along a": 3.48, "along b": 3.09, "along c": 3.73}, "birefringence_at_long_wavelengths": 0.306, "birefringence_at_589_nm": 0.639, "abbe_number": null, "onset_of_direct_absorption_at_1_per_μm_eV": 1.55, "onset_above_band_gap_eV": 0.45, "onset_of_direct_absorption_at_10_per_μm_eV": 2.28, "direct_absorption_at_589_nm_per_μm": 7.1, "efficiency_of_an_ideal_solar_cell_0.5_μm_thick_by_direct_absorption_percent": 20.3}, "ground_state": {"method": "r²SCAN+rVV10", "program": "dft", "energy_above_hull_meV_per_atom": 0, "magnetic_order": "none"}, "notes_on_the_results": {"notes": ["Every transition is moved up by 0.31 eV, which makes the least direct gap 1.13 eV, as in HSE06. The band gap in HSE06 is 1.09 eV, and without phonons nothing is absorbed between the two.", "The transition across r²SCAN+rVV10's least direct gap, at the zone-boundary point k = (0, 1, 0), is forbidden or nearly so: its Kane energy 2|p|²/m is under 0.01 eV. The first transition at that point whose mean Kane energy is 1 eV or more lies 1.25 eV higher.", "Direct absorption that is under 1 per μm, but can still matter in a thick piece, begins at the least direct gap of 1.13 eV.", "The polarisations' onsets lie close together: their spread, from where one reaches 1 per μm to where all do, is 0.07 eV.", "Up to 8 eV, the mean ε₂, smoothed by 0.1 eV, has peaks of 9.6 at 2.7 eV and 13 at 3.8 eV.", "Light of 589 nm lies above the direct gap, so the index there is the real part of a complex one, which we haven't tested and which can change fast with the wavelength. The mean index rises by 0.6504 from 656 to 486 nm, for an Abbe number of 3.8, which doesn't count, since the crystal absorbs at or near those wavelengths.", "Sunlight (AM1.5G) offers 44.3 mA/cm² above the band gap of 1.09 eV, of which a film 500 nm thick on a mirror, with no reflection at its front, absorbs 28.0. With only the radiative loss of a perfect absorber with that gap, a film's efficiency would be 20.3%.", "Spin–orbit coupling, which is left out, narrows the least direct gap by 0.18 eV, and may move the onsets by as much. The absorption at 589 nm could then be much stronger."]}, "run_times": {"this_property": ["HSE06 single point with band energies (12 atoms, 48 k-points, bands at 3 k-points): 35 s on 16 vCPUs (Intel Xeon).", "r²SCAN+rVV10 single point with independent-particle optics (12 atoms, 75 k-points, 131 bands, k·p interpolation between the k-points): 84 s on 4 vCPUs (Intel Xeon).", "r²SCAN+rVV10 single point with independent-particle optics (12 atoms, 75 k-points, 1 k-point for the optics, 20 empty bands): 58 s on 4 vCPUs (Intel Xeon).", "Together these used 19 vCPU-minutes."]}}